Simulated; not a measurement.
{"formula": "TiGeO4", "space_group": "P2_1/c", "property": "Seebeck coefficient against doping and temperature", "of": {"carriers": "holes"}, "method": {"name": "Boltzmann equation at a constant relaxation time, on HSE06's bands with spin–orbit coupling, as our own script fitted them to its levels and r²SCAN's", "program": "The DFT code and BoltzTraP2 26.3.1", "known_error": "In our only tests with gaps over 1 eV in r²SCAN, on three oxides and TiCoSb, whose gaps reach 2.2 eV, it fell short of all 14 measured coefficients, typically by a third."}, "notes": ["BoltzTraP2 interpolated the bands from 183 k-points that symmetry leaves distinct, and misses further points near the edges by about 1 meV.", "Each mass is that of one parabolic band with as many holes and the same conductivity or Seebeck coefficient.", "The values without an axis are for grains of all orientations side by side. In so low a symmetry the axes are the conductivity's principal ones, which are found anew at each doping and temperature.", "While one sign of carrier conducts, the coefficient depends on how the relaxation time changes with energy, and not on its length. The second set of values has scattering in proportion to the density of states, which in doped crystals missed measurements by more, nearly always falling short, and sometimes had the wrong sign.", "The highest power factor is sought among the dopings of 10¹⁷ to 10²¹ per cm³ that give the coefficient the carriers' own sign, and leave the Fermi level within 0.5 eV of the gap.", "Doping only moves the Fermi level in the static crystal's bands, which is crude at 10²¹ per cm³. Phonon drag and polarons are left out, and whether the crystal can be so doped or so heated isn't calculated.", "The remaining notes are on the crystal's structure and ground state.", "The gap in r²SCAN is typically 20 to 30% too narrow, by our tests."], "structure": {"cell": {"a": 5.373, "b": 4.492, "c": 5.347, "beta": 113.47}, "sites": [["Ti", "2a", 0, 0, 0], ["Ge", "2d", 0.5, 0, 0.5], ["O", "4e", 0.1603, 0.1864, 0.3554], ["O", "4e", 0.3534, 0.7023, 0.6571]], "relaxed_in": "r²SCAN", "starting_structure": "a calculated one from the Alexandria database"}, "values": {"net_doping_per_cm3": [1e+18, 1e+19, 1e+20, 1e+21], "seebeck_coefficient_microvolt_per_K": {"300 K": [554, 357, 172, 48], "600 K": [645, 447, 253, 92], "900 K": [699, 501, 305, 130]}, "seebeck_coefficient_with_scattering_by_density_of_states_microvolt_per_K": {"300 K": [503, 308, 130, 25], "600 K": [594, 396, 205, 53], "900 K": [644, 446, 251, 79]}, "seebeck_coefficient_by_axis_microvolt_per_K": {"best conducting": {"300 K": [553, 356, 170, 48], "600 K": [644, 446, 252, 91], "900 K": [697, 499, 304, 129]}, "second": {"300 K": [553, 356, 170, 47], "600 K": [643, 445, 252, 92], "900 K": [698, 500, 304, 132]}, "third": {"300 K": [557, 360, 175, 49], "600 K": [649, 451, 257, 95], "900 K": [702, 504, 308, 129]}}, "conductivity_over_relaxation_time_1e18_per_ohm_m_s": {"300 K": [0.017, 0.17, 1.7, 16], "600 K": [0.017, 0.17, 1.7, 15], "900 K": [0.016, 0.16, 1.6, 14]}, "conductivity_over_relaxation_time_by_axis_1e18_per_ohm_m_s": {"best conducting": {"300 K": [0.02, 0.2, 1.9, 17], "600 K": [0.019, 0.19, 1.8, 17], "900 K": [0.017, 0.17, 1.7, 16]}, "second": {"300 K": [0.019, 0.19, 1.9, 17], "600 K": [0.018, 0.18, 1.8, 16], "900 K": [0.017, 0.17, 1.7, 16]}, "third": {"300 K": [0.013, 0.13, 1.3, 13], "600 K": [0.013, 0.13, 1.3, 12], "900 K": [0.013, 0.13, 1.3, 12]}}, "fermi_level_below_the_valence_band_top_eV": {"300 K": [-0.1, -0.04, 0.03, 0.21], "600 K": [-0.26, -0.14, -0.01, 0.2], "900 K": [-0.44, -0.26, -0.07, 0.18]}, "conductivity_mass_in_electron_masses": {"300 K": [1.6, 1.6, 1.6, 1.8], "600 K": [1.7, 1.7, 1.7, 1.9], "900 K": [1.8, 1.8, 1.8, 2.0]}, "seebeck_mass_in_electron_masses": {"300 K": [1.6, 1.6, 1.6, 1.6], "600 K": [1.6, 1.6, 1.6, 1.6], "900 K": [1.6, 1.6, 1.6, 1.7]}, "highest_power_factor_over_relaxation_time_1e10_W_per_m_K2_s": {"300 K": 5.3, "600 K": 14, "900 K": 24}, "doping_at_that_power_factor_per_cm3": {"300 K": 2e+20, "600 K": 4e+20, "900 K": 8e+20}, "seebeck_coefficient_at_that_power_factor_microvolt_per_K": {"300 K": 130, "600 K": 141, "900 K": 145}, "gap_of_these_bands_eV": 3.22}, "ground_state": {"method": "r²SCAN", "program": "dft", "energy_above_hull_meV_per_atom": 46, "magnetic_order": "none"}, "notes_on_the_results": {"notes": ["The bands are r²SCAN's, corrected by a fit to HSE06's own levels at 49 k-points. Near the edges the fit misses a point that is left out of it by about 3 meV, on average.", "The bands have a gap of 3.22 eV, against a gap of 1.95 eV in r²SCAN with spin–orbit coupling.", "Within 0.3 eV of their top, the valence bands have maxima at Γ (one valley)."]}, "run_times": {"this_property": ["r²SCAN+SOC single point with band energies, 3 runs (12 atoms, 72 k-points): from 9 s (bands at 15 k-points) to 18 s (bands at 108 k-points) on 16 vCPUs (AMD EPYC), summing to 41 s.", "Gaussian-process model of a hybrid's correction to the bands, 3 runs: 1 s each on 4 vCPUs (Intel Xeon), summing to 3 s.", "HSE06+SOC single point with band energies, 2 runs (12 atoms, 36 k-points, light settings): 39 s (bands at 15 k-points) and 59 s (bands at 19 k-points) on 16 vCPUs (AMD EPYC).", "BoltzTraP2, band interpolation and Boltzmann transport (12 atoms, 8 bands, 183 irreducible k-points): 4 s on 4 vCPUs (Intel Xeon).", "BoltzTraP2, band interpolation and search for valleys (12 atoms, 8 bands, 183 irreducible k-points): 2 s on 4 vCPUs (Intel Xeon).", "Together these used 38 vCPU-minutes."]}}